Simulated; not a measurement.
{"formula": "K2CuPdF6", "space_group": "I4/mmm", "property": "altermagnetism and spin splitting", "method": {"name": "r²SCAN+U (U = 3 eV on Cu)", "program": "dft", "known_error": "Its classing of a given order agreed with a second analysis for all 137 antiferromagnets in our tests, so it is as sure as the calculated order and structure."}, "notes": ["In the calculated order, spins are opposed in all of the Cu–Pd pairs at 4.07 Å and in none at 4.33 Å. The real crystal's pattern can be another.", "The remaining notes are on the crystal's structure and ground state.", "r²SCAN+U can choose the wrong magnetic order, or give one to a crystal that really has none.", "Where Cu is beyond divalent, the gap and the moments can be false: r²SCAN with a U gave both to LaCuO₃, whose films are paramagnetic metals (Wang et al., arXiv:2504.07369, 2025).", "With a U, an order of the d orbitals can distort a crystal far more than it really does."], "caution": "The crystal's structure or ground state is in some doubt; see the notes after the results.", "values": {"is_altermagnet": false, "largest_spin_moment_within_a_sphere_μB": 1.32}, "structure": {"cell": {"a": 5.76, "c": 8.658}, "sites": [["K", "4d", 0, 0.5, 0.25], ["Cu", "2a", 0, 0, 0], ["Pd", "2b", 0, 0, 0.5], ["F", "4e", 0, 0, 0.2545], ["F", "8h", 0.2357, 0.2357, 0]], "relaxed_in": "r²SCAN+U (U = 3 eV on Cu)", "starting_structure": "a calculated one from the Open Quantum Materials Database"}, "ground_state": {"method": "r²SCAN+U", "program": "dft", "energy_above_hull_meV_per_atom": 12, "magnetic_order": "antiferromagnetic"}, "notes_on_the_results": {"notes": ["It isn't an altermagnet, since a translation takes one spin's atoms to the other's, which makes the two spins' bands the same at every k-point. None of the orders that were searched is one.", "The remaining notes are on the crystal's structure and ground state.", "The crystal's relaxation began in space group Fm-3m with 10 atoms in the primitive cell, and didn't keep that symmetry.", "The crystal has moments on Pd, which has no U, and in our tests on such compounds the gap in r²SCAN+U was typically a third of HSE06's."]}}